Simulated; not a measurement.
{"compound": "Ir(C16H27)(C2H4)2", "formula": "C20H35Ir", "g_per_mol": 467.7, "ligands_with_charges_guessed_from_their_bond_lengths": {"C16H27": "Cc1c(C(C)C)c(C(C)C)[c-](C)c1C(C)C, bound by 5 C in the start", "C2H4": "C=C, bound by 2 C in the start"}, "crystal": "This packing is hypothetical. The start is the measured structure of Rh(C16H27)(C2H4)2 (at 173 K, Daugulis and Brookhart, 2004, doi:10.1021/om030563u; COD 4061327), with its Rh replaced by Ir. A real crystal of the compound, if there is one, may pack or join in another way, which would probably make it less volatile. As it's used here, it's in P2_1/c and is made of molecules, with 4 C20H35Ir in a primitive cell.", "method": "Plane-wave PAW DFT in VASP 6.6.1, at 520 eV, without spin–orbit coupling. rev-vdW-DF2 relaxed the crystal, with its cell and in its starting symmetry unless a mode at Γ proved clearly unstable, and the free molecule. r²SCAN-D4, r²SCAN+rVV10 and, in all but the dearest crystals, PBE0-D4 are single points on those structures. The compound is taken to stay this crystal and to evaporate whole: melting, other crystal forms, the loss of a ligand and decomposition weren't calculated, so a value doesn't show that it can be sublimed. Each molecule is in a cube that keeps it over 9 Å from its images, with a dipole correction. The crystal's k-mesh is 2×2×1 for its energies, in a primitive cell of 9.0×12.7×16.3 Å, and repeats over at least 10.5 Å for its relaxation. PBE0's exact exchange is cut off at 7 Å in both phases. No larger or smaller molecule was tried in the vapour. Its vibrations weren't calculated, so it has no vapour pressure, and the crystal's stability is untested.", "known_errors": ["In a check against measurements, rev-vdW-DF2 met our marks for enthalpies and temperatures, but missed our mark for changes between like compounds. They're mostly halides, carbonyls, cyclopentadienyls and β-diketonates, with no amide or alkoxide. Some vibrations, single points and gases' shapes were redone after its first scores.", "On 69 measured crystals the enthalpy's mean error was 13% in rev-vdW-DF2, 13% in r²SCAN-D4, 19% in r²SCAN+rVV10 and 11% in PBE0-D4, with biases of +8%, +3%, +17% and +3%. Part of that is the measurements', as two of one compound differ by 13% on average, in the 39 that have several. In rev-vdW-DF2 the change between 92 like pairs was off by 14 kJ/mol (81% of its mean size), with the right sign in 40 of the 53 changes of 10 kJ/mol or more.", "On 29, the kelvins at which a measured pressure is reached were off by 8%, 12%, 8% and 12%, in that order of methods, and the pressures by a mean 1.0, 1.6, 1.0 and 1.7 powers of ten. For the 16 metal-organics, hypothetical packings included, log10 of the calculated pressure over the measured one averaged +1.2, +1.9, +0.1 and +2.4, and 9 M(acac)3's entropies of sublimation were 12 to 20% too high, which r²SCAN+rVV10's high enthalpies offset.", "Hypothetical packings were off by 24% in 25 enthalpies and 15% in 6 temperatures, in rev-vdW-DF2. The worst temperature, ZrBr4's, was off by -44%.", "A second DFT program, our DFT code, repeated 44 early crystals' static energies on the same structures. It differed by a mean 1.5% in r²SCAN+rVV10, but was always lower in rev-vdW-DF2: by 4 to 7% for compounds with carbon, and by up to 18% for halides.", "In small crystals, 680 eV (six tested) or finer grids (five) moved the static energies by 0.6% at most. Another 3 Å on the least vacuum and the mesh's least repeat (eleven) moved them by up to 0.3%, or 2% in SbI3. A larger cell for the vibrations moved six crystals' entropies by up to 1.6%, and their lowest optical modes by up to 7%, but in 39 whose first cell had forces of over 0.04 eV/Å it moved the entropy by up to 6%, and in 17 of those a low mode by 10 to 58%. ", "For a random 30 early molecules of over 35 atoms, a longer search of the gas's shapes, from another seed, gained at most 0.6 kJ/mol (0.3% of the static energy). "], "spin": {"net_unpaired_electrons": "0", "about": "No other spin of the crystal's own molecule was calculated."}, "sublimation": [{"change": "Ir(C16H27)(C2H4)2, crystal → Ir(C16H27)(C2H4)2, gas", "static_energy_kJ_per_mol": {"rev-vdW-DF2": 116.4, "r²SCAN-D4": 102.5, "r²SCAN+rVV10": 120.3, "PBE0-D4": 97.3, "range": "23.0 kJ/mol, 21% of their mean size"}, "enthalpy_at_298_K_kJ_per_mol_guessed_as_2RT_less": {"rev-vdW-DF2": 111.5, "r²SCAN-D4": 97.5, "r²SCAN+rVV10": 115.3, "PBE0-D4": 92.4, "range": "22.9 kJ/mol, 22% of their mean size"}}], "parts_of_the_first_static_energy_kJ_per_mol": {"parting_the_rigid_molecules_in_rev-vdW-DF2": 122.4, "their_relaxing_in_the_gas_in_rev-vdW-DF2": -6.0, "the_D4_term_of_r²SCAN-D4": 75.2, "the_D4_term_of_PBE0-D4": 116.4}, "in_rev-vdW-DF2": {"mean_bonds_Å": {"relaxed_crystal": {"Ir–C": 2.196}, "gas": {"Ir–C": 2.2}}, "crystal": {"density_g_per_cm3": 1.67, "short_contacts_between_molecules_Å": {"H···H": 2.19, "C···H": 2.9, "C···C": 3.66}, "space_group": "P2_1/c", "hall_symbol": "-P 2ybc", "cell_Å_and_degrees": [9.044, 16.256, 14.835, 90.0, 121.479, 90.0], "fractional_sites": "Ir 0.7380 0.7969 0.6461; C 0.7194 0.9223 0.3548; C 0.7983 0.9890 0.5288; C 0.9367 0.5737 0.6851; C 0.0308 0.6069 0.5564; C 0.4577 0.5983 0.3791; C 0.4140 0.6216 0.5333; C 0.0560 0.8189 0.5889; C 0.3900 0.8042 0.4025; C 0.6917 0.9215 0.4486; C 0.9739 0.6431 0.6294; C 0.5445 0.6217 0.4967; C 0.9624 0.8379 0.7877; C 0.8964 0.7646 0.8088; C 0.6026 0.8882 0.6761; C 0.5298 0.8085 0.6727; C 0.8766 0.7901 0.5546; C 0.5772 0.7812 0.4735; C 0.7188 0.8359 0.4943; C 0.8339 0.7071 0.5708; C 0.6478 0.7003 0.5180; H 0.6404 0.8749 0.2959; H 0.6844 0.9828 0.3153; H 0.8562 0.9099 0.3817; H 0.9380 0.9823 0.5603; H 0.7786 0.9871 0.5960; H 0.7595 0.0499 0.4908; H 0.8642 0.5227 0.6310; H 0.8638 0.5957 0.7209; H 0.0603 0.5475 0.7481; H 0.9233 0.5721 0.4913; H 0.0700 0.6550 0.5210; H 0.1410 0.5644 0.6007; H 0.3866 0.5398 0.3630; H 0.5546 0.5912 0.3560; H 0.3647 0.6456 0.3274; H 0.4785 0.6378 0.6175; H 0.3558 0.5600 0.5220; H 0.3066 0.6651 0.4886; H 0.0800 0.8826 0.6178; H 0.0767 0.8157 0.5218; H 0.1562 0.7802 0.6521; H 0.3612 0.8649 0.4227; H 0.3017 0.7596 0.4056; H 0.3570 0.8075 0.3195; H 0.5538 0.9367 0.4167; H 0.0858 0.6773 0.6926; H 0.6384 0.5728 0.5417; H 0.9495 0.8972 0.8179; H 0.0782 0.8342 0.7819; H 0.9656 0.7063 0.8218; H 0.8318 0.7698 0.8539; H 0.5312 0.9308 0.6098; H 0.6793 0.9197 0.7524; H 0.5510 0.7810 0.7461; H 0.4052 0.7915 0.6029"}, "gas": {"Ir(C16H27)(C2H4)2": {"search": "The learned potential OrbMol-v2 relaxed 40 shaken starts, with any groups turned, and no other isomer tried. DFT relaxed the shape that it has in the crystal's start, and the potential's lowest. The second ended lower, by 2.9 kJ/mol.", "ligand_atoms_at_bonding_distance": "Ir has 9 C", "dipole_D": 2.62, "structure_Å": "Ir 0.124 -0.791 0.208; C 2.290 2.989 1.832; C 2.750 0.555 2.411; C -0.980 -0.216 -3.432; C -0.229 2.216 -3.429; C -3.163 2.600 -0.422; C -3.555 0.089 -0.476; C 2.554 1.067 -1.089; C -1.467 1.422 2.159; C 1.680 1.592 2.046; C -0.028 0.819 -2.811; C -2.614 1.233 -0.871; C -1.171 -2.370 0.815; C -0.459 -1.851 1.953; C 0.950 -2.197 -1.160; C 1.709 -2.178 0.063; C 1.172 1.025 -0.507; C -0.657 1.178 0.920; C 0.798 1.219 0.874; C -0.048 0.917 -1.302; C -1.174 1.054 -0.430; H 2.837 3.317 2.730; H 2.998 2.990 0.989; H 1.508 3.734 1.615; H 3.515 0.451 1.627; H 2.292 -0.433 2.563; H 3.268 0.856 3.337; H -2.029 0.113 -3.415; H -0.917 -1.174 -2.897; H -0.711 -0.381 -4.487; H -1.237 2.603 -3.212; H 0.501 2.937 -3.029; H -0.109 2.178 -4.523; H -4.129 2.797 -0.914; H -2.471 3.414 -0.689; H -3.330 2.640 0.664; H -3.206 -0.862 -0.902; H -4.574 0.288 -0.848; H -3.617 -0.035 0.616; H 3.324 0.973 -0.315; H 2.730 2.020 -1.619; H 2.719 0.256 -1.816; H -0.962 1.026 3.052; H -2.456 0.949 2.103; H -1.622 2.503 2.321; H 1.012 1.667 2.922; H 0.993 0.497 -3.081; H -2.599 1.260 -1.970; H -0.884 -3.352 0.422; H -2.237 -2.155 0.703; H -0.992 -1.213 2.666; H 0.332 -2.448 2.416; H 1.364 -1.707 -2.049; H 0.320 -3.059 -1.397; H 1.628 -3.032 0.746; H 2.698 -1.706 0.079"}}}, "run_times": ["r²SCAN single point on a molecule, to choose its spin, in VASP (56 atoms): 77 s on 16 vCPUs (Intel Xeon).", "rev-vdW-DF2 relaxation of a crystal and its cell in VASP (224 atoms): 1,895 s on 32 vCPUs (AMD EPYC).", "single points on a crystal, up to r²SCAN+rVV10, in VASP (224 atoms): 1,130 s on 32 vCPUs (AMD EPYC).", "single points on a crystal, up to PBE0, in VASP (224 atoms): 4,328 s on 32 vCPUs (Intel Xeon).", "rev-vdW-DF2 single point on a molecule in its crystal's shape, in VASP (56 atoms): 147 s on 16 vCPUs (AMD EPYC).", "a search of a molecule's shapes, with the learned potential OrbMol-v2 (56 atoms): 373 s on 8 vCPUs (AMD EPYC).", "rev-vdW-DF2 relaxation of a molecule in VASP, 2 runs (56 atoms): 1,300 to 2,978 s each on 16 vCPUs (AMD EPYC, Intel Xeon).", "single points on a molecule, up to r²SCAN+rVV10, in VASP (56 atoms): 396 s on 16 vCPUs (Intel Xeon).", "single points on a molecule, up to PBE0, in VASP (56 atoms): 929 s on 16 vCPUs (Intel Xeon)."]}